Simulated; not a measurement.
{"step": "H in the O vacancy → the vacancy + H on a nearby anion, in a cell of charge +1", "site": "a vacancy of O", "place": "3.3 Å into the β-Ga₂O₃ from interface 1, β-Ga₂O₃(-201) under amorphous Al₂O₃", "stack": "amorphous Al₂O₃ on β-Ga₂O₃(-201)", "series": ["the reactions of one O vacancy (at O103, a vacancy of O) in a stack of amorphous Al₂O₃ on β-Ga₂O₃(-201), by the reagent", "the step H in the O vacancy → the vacancy + H on a nearby anion, in a cell of charge +1, at the O vacancy of β-Ga₂O₃ in a stack of amorphous Al₂O₃ on β-Ga₂O₃(-201), by its depth at interface 1, β-Ga₂O₃(-201) under amorphous Al₂O₃"], "model": "The clean cell has 270 atoms and is 10.6 × 10.6 Å in the plane. It repeats 14 Å of β-Ga₂O₃ and 11 Å of amorphous Al₂O₃, with no vacuum. The periodic stack has 14 Å of β-Ga₂O₃(-201), at its own lattice, and 11 Å of amorphous Al₂O₃, with two abrupt interfaces and no hydrogen. The glass was melted and quenched between the crystal's faces, with springs to keep the crystal whole, on the learned potential NEP89, and then annealed on the learned potential PET-MAD, while a restraint kept the layers from polarising along the normal. This one was chosen from 8 that r²SCAN relaxed, by their energies, gaps, built-in fields and odd coordinations. r²SCAN aged it by keeping whichever of 350 local disturbances lowered it, and relaxed its atoms and its period. It keeps a mean in-plane tension of 4 GPa, the interfaces' own included. It is one model of many possible local structures. The Al₂O₃ has partly ordered, following the crystal, with its O in five planes, so it is no true glass, though its band edges are taken as the glass's.", "method": "Plane-wave PAW DFT in our DFT code, with waves that fade out about a cutoff of 510 eV and end at 561, the one k-point (¼, ¼, ¼) and 0.01 eV of Gaussian smearing. A model of springs sketched routes for this step, with its possible partners and the sides from which they meet. A learned potential followed those, and proposed 4 routes. The meta-GGA r²SCAN took a single point at each one's top, and relaxed the ends of each, with all atoms free in a fixed lattice. It ran a climbing-image nudged elastic band of five inner images on 3 of them, and the one with about the lowest top is given, with a preference for the named bonds and for low ends. The screened hybrid HSE06 then relaxed that route's ends and band again. The values in the double range-separated hybrid HISS are single points on HSE06's structures. A charge's periodic images are removed by this study's own solution of Komsa and Pasquarello's model for layered dielectrics. A band edge is the bulk's in the same functional, lined up by the potential in its layer. Every functional's start, top and end were solved with a search for lower electronic states. This is one step at one site of one model, and another mechanism can be lower. The energies have no vibrations, tunnelling or temperature.", "known_errors": "Against 10 measured activation energies of H₂'s reaction with dangling bonds and of the H's loss, with zero-point terms, HSE06 was 0.35 eV off on average (16% of their size). That missed our marks, but beat predicting no change between like cases. The others' mean misses were: HISS 0.36 eV (17%), r²SCAN 0.39 eV (18%). At the Si and Ge of a channel, its barriers counted from H₂ in the gas were on average 0.33 eV too low (21%), and its energies to free an H atom 0.48 eV too high (18%). Some of the measured barriers count from H₂ dissolved in the oxide, which could move that first error by 0.1 eV (6%) either way. Those are all in Si, SiGe, SiC or SiO₂, and no other material's, passivant's or step's energy was checked. In 162 cases drawn at random, a wider search from another seed found a top over 0.1 eV lower in r²SCAN for 11, by up to 1.05 eV (65% of its barrier). In 124 cases, VASP's r²SCAN barrier on the same structures differed by 0.01 eV on average (0.9%).", "notes": ["In r²SCAN another route's end, with the products placed otherwise, lies 0.90 eV under this one's, so the barrier from there is that much higher."], "conventions": "The reaction energy is the end's less the start's. Each is this route's own local minimum, with the reactants or the products side by side, and their lowest form can lie well under it. Atoms keep their numbers in the clean stack, but for added ones and the site's own H, which follow those, and z runs across the layers. Each near atom is given in one periodic image, so a bond may cross the cell's edge. An IAO charge is an atom's charge in our DFT code's intrinsic atomic orbitals. This thin cell's gap is wider than the bulk's, so it can hold a carrier on atoms that it would leave in a thick layer.", "bonds_in_HSE06": {"broken": ["Ga41–H271", "Ga47–O121", "Ga47–O129", "Ga53–O112", "Ga54–O112"], "formed": ["Ga41–Ga47", "O112–H271"]}, "barrier_eV": {"HSE06": 2.42, "HISS": 2.7, "r²SCAN": 2.43}, "reverse_barrier_eV": {"HSE06": 0.43, "HISS": 0.61, "r²SCAN": 0.33}, "reaction_energy_eV": {"HSE06": 1.99, "HISS": 2.09, "r²SCAN": 2.1}, "agreement_of_the_functionals": {"spread_of_the_barrier": "0.28 eV, or 12% of HSE06's barrier", "all_give_the_reaction_energy_one_sign": true}, "paths": {"HSE06": {"distance_along_it_angstrom": [0.0, 0.74, 1.49, 2.1, 2.77, 3.41, 3.99], "uncorrected_energy_eV": [0.0, 0.58, 2.43, 2.15, 2.16, 2.09, 1.99], "lengths_angstrom": {"Ga41–Ga47": [3.54, 3.34, 3.28, 3.24, 3.05, 2.66, 2.5], "Ga41–H271": [1.62, 1.67, 2.17, 2.68, 3.2, 3.54, 3.69], "Ga47–O121": [2.08, 2.14, 2.15, 2.09, 2.17, 2.44, 2.77], "Ga47–O129": [1.92, 1.92, 1.9, 1.92, 2.01, 2.45, 2.86], "Ga47–H271": [2.32, 2.2, 2.05, 2.11, 2.25, 2.3, 2.32], "Ga53–O112": [2.07, 2.03, 2.23, 2.24, 2.29, 2.4, 2.5], "Ga54–O112": [2.17, 2.6, 3.01, 2.86, 2.71, 2.65, 2.69], "O112–H271": [2.88, 2.22, 1.25, 1.0, 0.98, 0.99, 0.99]}}, "r²SCAN": {"distance_along_it_angstrom": [0.0, 0.68, 1.51, 2.14, 2.64, 3.33, 3.88], "uncorrected_energy_eV": [0.0, 0.48, 2.43, 2.21, 2.23, 2.18, 2.1], "lengths_angstrom": {"Ga41–Ga47": [3.52, 3.34, 3.27, 3.2, 3.05, 2.68, 2.5], "Ga41–H271": [1.62, 1.65, 2.2, 2.72, 3.11, 3.54, 3.7], "Ga47–O121": [2.08, 2.12, 2.13, 2.09, 2.15, 2.42, 2.72], "Ga47–O129": [1.93, 1.93, 1.9, 1.93, 2.0, 2.41, 2.82], "Ga47–H271": [2.3, 2.2, 2.05, 2.11, 2.21, 2.31, 2.32], "Ga53–O112": [2.07, 2.02, 2.21, 2.21, 2.26, 2.4, 2.49], "Ga54–O112": [2.16, 2.54, 2.99, 2.82, 2.69, 2.62, 2.65], "O112–H271": [2.88, 2.3, 1.24, 1.0, 0.98, 0.99, 0.99]}}}, "hydrogen's_vibrations_in_r²SCAN": {"moving_atoms_with_all_others_held": ["H271"], "harmonic_modes_per_cm": {"start": [720, 743, 1645], "top": ["1237i", 1032, 1329], "end": [973, 1238, 3075]}, "zero_point_energy_to_add_eV": {"barrier": {"H": -0.046, "D": -0.033}, "reverse_barrier": {"H": -0.181, "D": -0.128}, "reaction_energy": {"H": 0.135, "D": 0.096}}}, "rates": {"about": "Estimates as (kT/h) exp(−barrier/kT), with any zero-point term above, and with no entropy or tunnelling. They are for atoms that already lie as at that end, so the supply of a reactant isn't in them. A barrier under 0.15 eV has none, nor has a path with no top between its ends, or an end that is held or that lies over a dip. The isotope ratio is from the harmonic partition functions of the modes above. An error of 0.1 eV is a factor of 18 at 125 °C, and of 6 at 400 °C.", "forward at 125 °C": {"log10_per_second": {"HSE06": -17.1, "HISS": -20.7, "r²SCAN": -17.3}, "spread_in_decades": 3.6, "rate_over_that_with_D_for_every_moving_H": 1.7}, "forward at 400 °C": {"log10_per_second": {"HSE06": -4.6, "HISS": -6.7, "r²SCAN": -4.7}, "spread_in_decades": 2.1, "rate_over_that_with_D_for_every_moving_H": 1.5}, "reverse at 125 °C": {"log10_per_second": {"HSE06": 9.8, "HISS": 7.5}, "spread_in_decades": 2.3, "rate_over_that_with_D_for_every_moving_H": 4.8}, "reverse at 400 °C": {"log10_per_second": {"HSE06": 11.3, "HISS": 9.9}, "spread_in_decades": 1.4, "rate_over_that_with_D_for_every_moving_H": 2.6}}, "electrons_in_HSE06": {"gap of β-Ga₂O₃, eV": 4.19, "start": {"iao_charges": {"H271": -0.18, "Ga41": 0.97, "Ga47": 1.11, "Ga46": 1.11, "O112": -0.73}, "localised orbitals over the valence edge of β-Ga₂O₃": [{"eV": 5.79, "spin": "both", "filling": 0.0, "largest_shares": {"H271": 0.08, "Ga41": 0.07, "Ga47": 0.05, "Ga46": 0.04}}]}, "top": {"iao_charges": {"H271": 0.22, "Ga41": 0.66, "Ga47": 1.09, "Ga46": 1.05, "O112": -0.72}, "localised orbitals over the valence edge of β-Ga₂O₃": [{"eV": 1.4, "spin": "both", "filling": 1.0, "largest_shares": {"H271": 0.23, "Ga41": 0.22, "O112": 0.12, "O99": 0.06}}, {"eV": 6.47, "spin": "both", "filling": 0.0, "largest_shares": {"Ga47": 0.06, "Ga41": 0.04, "H271": 0.04, "Ga46": 0.04}}]}, "end": {"iao_charges": {"H271": 0.36, "Ga41": 0.79, "Ga47": 0.78, "Ga46": 1.09, "O112": -0.68}, "localised orbitals over the valence edge of β-Ga₂O₃": [{"eV": 0.88, "spin": "both", "filling": 1.0, "largest_shares": {"Ga47": 0.23, "Ga41": 0.23, "O99": 0.11, "O145": 0.06}}, {"eV": 5.75, "spin": "both", "filling": 0.0, "largest_shares": {"Ga47": 0.09, "Ga41": 0.08, "Ga46": 0.04, "O121": 0.03}}]}}, "ends_in_HSE06": {"start": [{"atom": "H271", "bonds_angstrom": {"Ga41": 1.624}}, {"atom": "Ga41", "bonds_angstrom": {"H271": 1.624, "O99": 1.833, "O96": 1.834, "O63": 1.851}, "bond_angles_degrees": [105.5, 105.5, 107.7, 108.3, 111.9, 117.9]}, {"atom": "Ga47", "bonds_angstrom": {"O145": 1.875, "O129": 1.925, "O112": 1.939, "O105": 1.942, "O121": 2.078}}, {"atom": "Ga46", "bonds_angstrom": {"O144": 1.873, "O125": 1.933, "O106": 1.935, "O111": 1.943, "O121": 2.034}}, {"atom": "O112", "bonds_angstrom": {"Ga38": 1.891, "Ga47": 1.939, "Ga53": 2.075, "Ga54": 2.167}, "bond_angles_degrees": [92.4, 93.0, 101.0, 118.1, 122.4, 122.6]}], "end": [{"atom": "H271", "bonds_angstrom": {"O112": 0.987}}, {"atom": "Ga41", "bonds_angstrom": {"O96": 1.859, "O63": 1.892, "O99": 1.896, "Ga47": 2.498}, "bond_angles_degrees": [80.5, 101.0, 101.2, 107.6, 127.9, 128.4]}, {"atom": "Ga47", "bonds_angstrom": {"O105": 1.869, "O145": 1.897, "O112": 1.995, "Ga41": 2.498}, "bond_angles_degrees": [93.3, 98.1, 98.8, 103.1, 116.6, 139.1]}, {"atom": "Ga46", "bonds_angstrom": {"O144": 1.868, "O125": 1.934, "O111": 1.935, "O106": 1.965, "O121": 1.978}}, {"atom": "O112", "bonds_angstrom": {"H271": 0.987, "Ga38": 1.944, "Ga47": 1.995}, "bond_angles_degrees": [96.0, 96.0, 114.9]}]}, "near_atoms_in_HSE06_angstrom": {"start": {"H271": [0.92, -0.4, 0.18], "O112": [-1.85, 0.38, 0.39], "Ga47": [-0.9, -0.87, 1.54], "Ga41": [1.98, -1.47, -0.43], "Ga38": [-1.81, 0.27, -1.49], "Ga46": [1.49, 1.48, 1.56], "O111": [0.27, 2.46, 0.41], "O79": [-0.65, -0.94, -2.24], "O121": [-0.24, 0.88, 2.45], "O105": [-1.36, -2.37, 0.39], "Ga37": [0.36, 2.38, -1.48], "O73": [1.52, 1.18, -2.23], "Ga53": [-1.52, 2.16, 1.4], "O87": [-1.33, 1.95, -2.03], "O145": [0.31, -1.91, 2.52], "O99": [1.49, -3.14, 0.15], "O63": [2.11, -1.61, -2.27], "O144": [2.48, 0.2, 2.51], "Ga42": [-0.2, -3.56, -0.41], "O96": [3.66, -1.01, 0.14], "O129": [-2.54, -1.18, 2.5], "O93": [-2.55, 3.22, 0.15], "O132": [-3.09, 1.59, 2.37], "Ga54": [-3.74, 0.05, 1.4], "Ga48": [-2.93, -3.0, 1.35]}, "top, those over 0.1 Å from the start": {"H271": [0.0, 0.0, 0.0], "O112": [-1.19, 0.34, 0.18], "Ga47": [-0.89, -0.96, 1.59], "Ga41": [1.74, -1.24, -0.35], "Ga38": [-1.76, 0.28, -1.64], "O132": [-3.06, 1.54, 2.27], "Ga54": [-3.88, -0.01, 1.5]}, "end, those over 0.1 Å from the start": {"H271": [-0.83, 1.03, 0.15], "O112": [-1.5, 0.3, 0.18], "Ga47": [-0.26, -1.1, 0.87], "Ga41": [1.87, -1.44, -0.41], "Ga38": [-1.81, 0.25, -1.73], "O111": [0.22, 2.35, 0.37], "O79": [-0.65, -0.99, -2.34], "O121": [-0.25, 1.12, 2.53], "O105": [-1.34, -2.5, 0.27], "Ga53": [-1.54, 2.3, 1.69], "O99": [1.52, -3.23, 0.1], "Ga42": [-0.16, -3.72, -0.48], "O129": [-2.65, -1.21, 2.44], "O93": [-2.51, 3.15, 0.22], "Ga54": [-3.81, -0.01, 1.52]}}, "other_routes_in_r²SCAN": ["Its top lies 0.01 eV over the given one's.", "Its top lies 0.04 eV over the given one's."], "run_times": ["r²SCAN relaxation in our DFT code (270 atoms): 60 s on 16 vCPUs (AMD EPYC).", "r²SCAN single point with a search for lower states in our DFT code, 4 runs (270 atoms): 108 to 224 s each on 16 vCPUs (AMD EPYC, Intel Xeon).", "sketches of the reaction's routes from a model of springs: 4 s on 2 vCPUs (AMD EPYC).", "searches for saddles and their ends with a learned potential, and not DFT (270 atoms): 57 s on one shared H100.", "r²SCAN single point in our DFT code, 4 runs (270 atoms): 40 to 129 s each on 16 vCPUs (AMD EPYC, Intel Xeon).", "r²SCAN relaxation of a reaction's end in our DFT code, 8 runs (270 atoms): 56 to 285 s each on 16 vCPUs (AMD EPYC, Intel Xeon).", "r²SCAN elastic band in our DFT code, 3 runs (270 atoms): 530 to 752 s each on 16 vCPUs (AMD EPYC, Intel Xeon).", "HSE06 relaxation in our DFT code (270 atoms): 278 s on 16 vCPUs (AMD EPYC).", "HSE06 single point with a search for lower states in our DFT code, 4 runs (270 atoms): 558 to 1,357 s each on 32 vCPUs (AMD EPYC, AMD EPYC 9755, Intel Xeon).", "HSE06 relaxation of a reaction's end in our DFT code, 2 runs (270 atoms): 204 to 344 s each on 16 vCPUs (AMD EPYC).", "HSE06 elastic band in our DFT code (270 atoms): 3,581 s on 32 vCPUs (AMD EPYC 9755).", "HISS single point with a search for lower states in our DFT code, 4 runs (270 atoms): 734 to 1,398 s each on 32 vCPUs (AMD EPYC, Intel Xeon).", "r²SCAN displacements of hydrogen in our DFT code, 3 runs (270 atoms): 132 to 463 s each on 16 vCPUs (AMD EPYC, Intel Xeon)."]}